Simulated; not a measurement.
{"formula": "K2Zr(IO3)6", "space_group": "R-3", "property": "Bader charges", "method": {"name": "r²SCAN, with Bader's analysis of the density", "program": "our DFT code", "known_error": "In our tests on over 100 crystals, our DFT code's and VASP's mean charges of an element differed by 0.01 e in the median, and by about 0.3 e at most, in perchlorates, where our DFT code's match a calculation with all the electrons."}, "notes": ["Sites are numbered by element in the order of the structure's list, and are given only where an element's atoms differ by 0.05 e or more.", "A Bader charge is not an oxidation state: in a salt it's usually smaller, and in an alloy it also counts how the atoms share the space.", "Our own script averages the atoms' charges, and gives any maximum of the density on a bond between two like atoms of a non-metal or metalloid to those atoms.", "The values leave out spin–orbit coupling.", "The remaining notes are on the crystal's structure and ground state.", "The gap in r²SCAN is typically 20 to 30% too narrow, by our tests."], "values": {"mean_charges_e": {"K": 0.9, "Zr": 2.75, "I": 2.71, "O": -1.16}, "charges_of_unlike_sites_e": {"O1": -1.13, "O2": -1.22, "O3": -1.12}, "mean_basin_volumes_Å3": {"K": 20.1, "Zr": 10.1, "I": 16.8, "O": 15.8}}, "structure": {"cell": {"a": 11.453, "c": 11.488}, "sites": [["K", "6c", 0, 0, 0.3277], ["Zr", "3a", 0, 0, 0], ["I", "18f", 0.0094, 0.3936, 0.7814], ["O", "18f", 0.0498, 0.5772, 0.3555], ["O", "18f", 0.0538, 0.1625, 0.1115], ["O", "18f", 0.0738, 0.552, 0.1166]], "relaxed_in": "r²SCAN", "starting_structure": "a calculated one from the Materials Cloud three-dimensional crystals database, as copied in the data set Massive Atomic Diversity"}, "ground_state": {"method": "r²SCAN", "program": "our DFT code", "energy_above_hull_meV_per_atom": 0, "magnetic_order": "none"}, "run_times": {"this_property": ["Our DFT code, r²SCAN single point with Bader charges (27 atoms, 100 k-points): 20 s on 16 vCPUs (AMD EPYC)."]}}